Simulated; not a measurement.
{"title": "The residual resistivity of Al3Ni (space group Pnma) with vacancies on sites of Ni, 6.2 for each 100 of all its sites, which is 25% of its Ni sites", "composition, at.%": {"Al": 80.0, "Ni": 20.0}, "the perfect crystal": "Al3Ni (space group Pnma), Pnma (62)", "series": ["The residual resistivity of Al3Ni (space group Pnma) with vacancies on sites of Ni", "The residual resistivity of Al3Ni (space group Pnma) with defects, about 6 for each 100 of all the crystal's sites", "The residual resistivity of aluminides with vacancies on sites of the other element, about 6 for each 100 of all the crystal's sites"], "method": "The Kubo–Greenwood formula, summed by our own script on the levels and velocities of plane-wave PAW DFT in VASP 6.6.1, in r²SCAN, PBEsol and LDA, all on structures that PBEsol relaxed at 400 eV on 2×2×2 k-points. Each method has one self-consistent run on each cell, on 8 other inequivalent k-points, at 400 eV, with a Gaussian smearing of 0.1 eV and the PBE PAW datasets Al and Ni. These cells have no spin, since PBEsol, begun with parallel moments, had kept none over 0.15 μB by the end of its relaxation, though its iterations can lose weak ones. A periodic cell conducts perfectly by itself, so each one's conductivity, as a mean over directions, was summed with an added scattering rate η of 0.1 to 0.5 eV (a Lorentzian's half width), and fitted to 1/(ρ + aη) + cη. The result is the cells' mean ρ, and the extrapolation is our own. The atoms are at rest, so it leaves out phonons, as well as grain boundaries, surfaces, spin–orbit coupling and localisation beyond the cell.", "structures found by": "Three supercells of different shapes each had 144 Al and 48 Ni sites. In each, 12 random Ni atoms were taken out. Each cell was shaken and relaxed on the learned potential PET-MAD, and PBEsol then relaxed its atoms and its cell. The disorder is frozen in, and wasn't annealed. We didn't calculate whether the crystal would hold so much, or would hold it in this form, so a real film may instead have other defects, clusters or a second phase.", "our tests": "We compared about 680 of our results with about 3 defects for each 100 sites, in PBEsol, with the dilute limit by another method and program, which they needn't match exactly. In hosts with ample carriers, about 530 defects with no spin gave a median of 0.99 times that limit, with four fifths between 0.78 and 1.22 times, and all between 0.3 and 2.5. Another 70 weak scatterers, whose limit is under 5 µΩ·cm, gave 0.8 to 2.3 times, and 34 that were run with spin 0.2 to 1.9. In semimetals and other hosts with few carriers, 46 gave 0.1 to 3.3 times. That leaves out the cases that we call unresolved and ten whose guests lay in another place, and no larger amount was compared. The functionals share these errors, so their spread is no bound on them.", "lab check": "This method narrowly passed its lab check on crystals. r²SCAN (or PBEsol, for three with moments) was off by a factor of 1.32 on average, where our limit for passing is 1.35, against the measured residual resistivities of 21 crystals with 2 to 26% of vacancies or solutes. It gave 0.6 to 1.3 times the measured value, but 3.5 times for one nitride whose perfect crystal is unstable. It put in the right order all ten pairs that differ only in amount, and whose measured values differ by over 20%. None had interstitials or exchanged atoms, and none was of NiAl, TiN, Ru, Mo, Rh or Ir.", "doubts": ["The perfect crystal should give zero, but gives 3.9 µΩ·cm in r²SCAN, 4.1 µΩ·cm in PBEsol and 4.0 µΩ·cm in LDA, as the fit can take low transitions between a crystal's own bands for scattering. This value may be too high by about as much."], "the methods' range, as % of their mean": 10, "each element's rough share of the states at the Fermi level within the atoms' spheres, in r²SCAN, %": {"Al": 43, "Ni": 57}, "the first cell": {"vectors, Å": [[12.923, -0.005, 0.003], [-0.003, -0.008, -14.33], [-0.005, 14.651, 0.008]], "atoms, Å": [["Al", 0.0, 1.87, -5.28], ["Al", 1.03, 3.29, -7.79], ["Al", 1.07, 0.36, -7.82], ["Al", 2.13, 4.09, -5.41], ["Al", 4.34, 3.25, -8.89], ["Al", 5.52, 6.91, -6.51], ["Al", 4.32, 0.4, -8.92], ["Al", 5.44, 4.06, -6.52], ["Al", 2.12, 6.89, -5.42], ["Al", 3.26, 1.83, -6.75], ["Al", 6.41, 5.49, -8.84], ["Al", 3.17, 5.5, -7.56], ["Al", 0.1, 1.86, -0.5], ["Al", 1.13, 3.2, -2.97], ["Al", 1.16, 0.41, -3.01], ["Al", 2.15, 4.0, -0.67], ["Al", 4.34, 3.23, -4.14], ["Al", 5.2, 6.88, -1.63], ["Al", 4.27, 0.4, -4.15], ["Al", 5.4, 4.1, -1.72], ["Al", 2.24, 6.88, -0.72], ["Al", 3.36, 1.86, -1.87], ["Al", 6.39, 5.45, -4.1], ["Al", 3.22, 5.44, -2.93], ["Al", 0.04, 1.87, -9.98], ["Al", 1.21, 3.26, -12.64], ["Al", 1.2, 0.42, -12.64], ["Al", 2.11, 4.08, -10.2], ["Al", 4.33, 3.34, -13.67], ["Al", 5.4, 6.88, -11.3], ["Al", 4.27, 0.41, -13.68], ["Al", 5.4, 4.09, -11.28], ["Al", 2.11, 6.92, -10.19], ["Al", 3.27, 1.84, -11.42], ["Al", 6.32, 5.53, -13.69], ["Al", 3.21, 5.49, -12.4], ["Al", 0.01, 9.1, -5.2], ["Al", 1.07, 10.59, -7.82], ["Al", 1.02, 7.71, -7.78], ["Al", 1.99, 11.4, -5.46], ["Al", 4.33, 10.58, -8.92], ["Al", 5.34, 14.24, -6.54], ["Al", 4.36, 7.72, -8.9], ["Al", 5.39, 11.36, -6.52], ["Al", 1.99, 14.21, -5.46], ["Al", 3.31, 9.14, -6.76], ["Al", 6.4, 12.79, -9.11], ["Al", 3.1, 12.8, -7.58], ["Al", 0.18, 9.11, -0.52], ["Al", 1.15, 10.57, -3.02], ["Al", 1.15, 7.74, -2.99], ["Al", 2.14, 11.36, -0.66], ["Al", 4.27, 10.58, -4.13], ["Al", 5.38, 14.27, -1.76], ["Al", 4.34, 7.71, -4.12], ["Al", 5.32, 11.37, -1.73], ["Al", 2.12, 14.3, -0.65], ["Al", 3.27, 9.14, -1.86], ["Al", 6.37, 12.84, -4.35], ["Al", 3.19, 12.84, -2.82], ["Al", 0.02, 9.13, -10.02], ["Al", 1.17, 10.51, -12.64], ["Al", 1.27, 7.74, -12.68], ["Al", 2.04, 11.38, -10.15], ["Al", 4.27, 10.57, -13.65], ["Al", 5.34, 14.24, -11.28], ["Al", 4.25, 7.7, -13.59], ["Al", 5.36, 11.41, -11.3], ["Al", 2.05, 14.25, -10.17], ["Al", 3.29, 9.17, -11.38], ["Al", 6.39, 12.8, -13.91], ["Al", 3.15, 12.8, -12.35], ["Al", 6.61, 1.82, -5.19], ["Al", 7.64, 3.23, -7.78], ["Al", 7.61, 0.41, -7.79], ["Al", 8.58, 4.16, -5.43], ["Al", 10.72, 3.28, -8.97], ["Al", 11.67, 6.87, -6.52], ["Al", 10.77, 0.4, -8.93], ["Al", 11.63, 4.07, -6.5], ["Al", 8.42, 6.87, -5.42], ["Al", 9.74, 1.85, -6.64], ["Al", 12.79, 5.5, -9.14], ["Al", 9.52, 5.54, -7.7], ["Al", 6.5, 1.85, -0.45], ["Al", 7.72, 3.24, -3.04], ["Al", 7.71, 0.42, -3.06], ["Al", 8.46, 4.1, -0.6], ["Al", 10.72, 3.21, -4.08], ["Al", 11.8, 6.88, -1.8], ["Al", 10.82, 0.47, -4.07], ["Al", 11.8, 4.06, -1.8], ["Al", 8.51, 6.9, -0.56], ["Al", 9.89, 1.82, -1.84], ["Al", 12.74, 5.44, -4.35], ["Al", 9.55, 5.46, -2.77], ["Al", 6.49, 1.81, -9.99], ["Al", 7.55, 3.26, -12.57], ["Al", 7.53, 0.41, -12.59], ["Al", 8.42, 4.09, -10.2], ["Al", 10.81, 3.24, -13.77], ["Al", 11.84, 7.0, -11.34], ["Al", 10.86, 0.4, -13.72], ["Al", 11.85, 4.08, -11.36], ["Al", 8.44, 6.87, -10.2], ["Al", 9.78, 1.84, -11.56], ["Al", 12.89, 5.53, -13.93], ["Al", 9.58, 5.49, -12.37], ["Al", 6.51, 9.15, -5.17], ["Al", 7.68, 10.57, -7.84], ["Al", 7.7, 7.81, -7.86], ["Al", 8.56, 11.38, -5.39], ["Al", 10.8, 10.58, -8.92], ["Al", 11.8, 14.28, -6.49], ["Al", 10.73, 7.74, -8.99], ["Al", 11.88, 11.4, -6.49], ["Al", 8.61, 14.29, -5.42], ["Al", 9.76, 9.12, -6.6], ["Al", 12.86, 12.81, -9.02], ["Al", 9.65, 12.79, -7.59], ["Al", 6.5, 9.12, -0.39], ["Al", 7.56, 10.56, -2.98], ["Al", 7.54, 7.64, -2.95], ["Al", 8.63, 11.38, -0.61], ["Al", 10.78, 10.56, -4.14], ["Al", 11.83, 14.28, -1.74], ["Al", 10.74, 7.61, -4.13], ["Al", 11.81, 11.36, -1.75], ["Al", 8.58, 14.24, -0.62], ["Al", 9.75, 9.12, -1.95], ["Al", 12.84, 12.85, -4.24], ["Al", 9.65, 12.84, -2.81], ["Al", 6.58, 9.18, -10.0], ["Al", 7.58, 10.56, -12.55], ["Al", 7.6, 7.74, -12.52], ["Al", 8.57, 11.34, -10.21], ["Al", 10.92, 10.54, -13.64], ["Al", 11.87, 14.24, -11.29], ["Al", 10.86, 7.74, -13.7], ["Al", 11.85, 11.33, -11.27], ["Al", 8.57, 14.23, -10.2], ["Al", 9.81, 9.14, -11.47], ["Al", 12.89, 12.77, -13.91], ["Al", 9.68, 12.8, -12.37], ["Ni", 5.63, 1.82, -7.44], ["Ni", 2.36, 1.86, -9.19], ["Ni", 0.74, 5.48, -6.82], ["Ni", 4.15, 5.49, -5.17], ["Ni", 5.71, 1.82, -2.77], ["Ni", 2.31, 1.85, -4.53], ["Ni", 0.89, 5.47, -2.13], ["Ni", 5.55, 1.83, -12.27], ["Ni", 0.85, 5.53, -11.67], ["Ni", 4.12, 5.49, -9.81], ["Ni", 5.69, 9.16, -7.51], ["Ni", 2.37, 9.12, -9.18], ["Ni", 4.0, 12.8, -5.14], ["Ni", 5.6, 9.13, -2.66], ["Ni", 2.36, 9.12, -4.55], ["Ni", 0.85, 12.82, -2.05], ["Ni", 4.08, 12.83, -0.28], ["Ni", 5.58, 9.16, -12.23], ["Ni", 0.85, 12.79, -11.68], ["Ni", 4.04, 12.81, -9.83], ["Ni", 12.02, 1.84, -7.52], ["Ni", 8.82, 1.81, -9.34], ["Ni", 10.49, 5.49, -0.31], ["Ni", 12.14, 1.85, -12.27], ["Ni", 8.85, 1.8, -13.99], ["Ni", 10.45, 5.49, -9.98], ["Ni", 11.99, 9.14, -7.46], ["Ni", 7.32, 12.82, -6.86], ["Ni", 10.56, 12.82, -5.08], ["Ni", 12.07, 9.13, -2.74], ["Ni", 8.82, 9.12, -4.39], ["Ni", 7.31, 12.8, -2.1], ["Ni", 10.56, 12.81, -0.3], ["Ni", 8.9, 9.17, -14.0], ["Ni", 7.32, 12.82, -11.68], ["Ni", 10.54, 12.82, -9.86]]}, "run_times": ["relaxations with the learned potential PET-MAD, and not DFT, 4 runs (180 to 192 atoms): 55 to 1,378 s each on 4 vCPUs (AMD EPYC).", "PBEsol test for moments, in VASP, 4 runs (180 to 192 atoms): 698 to 918 s each on 32 vCPUs (AMD EPYC, Intel Xeon).", "PBEsol relaxation, in VASP, 4 runs (180 to 192 atoms): 722 to 1,554 s each on 32 vCPUs (AMD EPYC, Intel Xeon).", "r²SCAN single point with optical matrix elements, in VASP, 6 runs (180 to 192 atoms): 1,055 to 3,461 s each on 32 vCPUs (AMD EPYC, Intel Xeon).", "PBEsol single point with optical matrix elements, in VASP, 6 runs (180 to 192 atoms): 749 to 1,398 s each on 32 vCPUs (AMD EPYC).", "LDA single point with optical matrix elements, in VASP, 6 runs (180 to 192 atoms): 908 to 1,099 s each on 32 vCPUs (AMD EPYC, Intel Xeon)."]}